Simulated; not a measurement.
{"formula": "FePtP", "space_group": "P4/nmm", "property": "plasma frequency and Fermi velocity", "method": {"name": "r²SCAN", "program": "The DFT code and BoltzTraP2 26.3.1", "known_error": "In our tests on 28 metals, its plasma frequencies missed the measured ones by 13% in the median and were mostly too high, most of all in the magnets Fe and FeSn, at 1.7 and 2.6 times the measured."}, "notes": ["BoltzTraP2 interpolated the bands from 330 irreducible k-points. The sums over the Fermi surface are at 300 K, without spin–orbit coupling. The plasma frequency is Drude's, unscreened. All electrons are taken to have one mean free path λ, which isn't calculated. Correlations that make electrons heavier are left out.", "These are the figures of the magnetic order that is given, and can change much with that order.", "The remaining notes are on the crystal's structure and ground state.", "r²SCAN puts the magnetic metals Cr, Fe and Co too low in energy beside many of their compounds, so one that has been made can seem unstable, most of all where that element is among its competing phases.", "In square sheets of Fe in tetrahedra, r²SCAN gives moments that are too large, and often a gap. Real crystals with such sheets are mostly metals, with smaller moments or, as in FeSe and LiFeAs, no magnetic order.", "r²SCAN can give a metal moments that are too large, or that the real one lacks, and can choose the wrong order."], "structure": {"origin_choice": 2, "cell": {"a": 3.718, "c": 5.683}, "sites": [["Fe", "2a", 0.75, 0.25, 0], ["Pt", "2c", 0.25, 0.25, 0.3899], ["P", "2c", 0.25, 0.25, 0.7868]], "relaxed_in": "r²SCAN", "starting_structure": "a calculated one from the Alexandria database"}, "values": {"plasma_frequency_eV": 2.22, "rms_fermi_velocity_1e5_m_per_s": 2.44, "resistivity_times_mean_free_path_1e-16_ohm_m2": 27.4, "lowest_plasma_frequency_eV": 1.2, "highest_plasma_frequency_eV": 2.58, "resistivity_times_mean_free_path_along_best_axis_1e-16_ohm_m2": 20.6, "resistivity_times_mean_free_path_along_worst_axis_1e-16_ohm_m2": 80.8}, "ground_state": {"method": "r²SCAN", "program": "dft", "energy_above_hull_meV_per_atom": 237, "magnetic_order": "antiferromagnetic"}, "notes_on_the_results": {"notes": ["The plasma frequency is 2.58 eV in the ab plane and 1.20 along c, with a root mean square of 2.22. On their own k-mesh, these sums have 0.41 states per eV and atom at the Fermi level.", "The resistivity times λ is 20.6 × 10⁻¹⁶ Ω m² in the ab plane and 80.8 along c, with a harmonic mean of 27.4."]}, "run_times": {"this_property": ["r²SCAN single point with band energies, 5 runs (12 atoms, 588 k-points, spin-polarised): from 17 s (bands at 60 k-points) to 55 s (bands at 320 k-points) on 16 vCPUs, summing to 2.8 min.", "BoltzTraP2, band interpolation and Boltzmann transport, 3 runs (12 atoms, 12 bands): from 6 s (60 irreducible k-points) to 8 s (330 irreducible k-points) on 4 vCPUs (AMD EPYC), summing to 20 s.", "Together these used 45 vCPU-minutes."]}}